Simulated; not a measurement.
{"formula": "NaTlCd2Cl6", "space_group": "C2/c", "property": "relaxed structure and formation energy", "method": {"name": "r²SCAN+rVV10", "program": "our DFT code"}, "notes": ["A learned potential took the relaxation's first steps, and DFT finished it. No distortion of lower symmetry was looked for, except any that an order of spins or orbitals brings, so the crystal may be unstable against one.", "The values with spin–orbit coupling rest on a further run, with no atom moved. All the others leave it out. In our tests on six compounds, our DFT code and VASP differed by 0.01 eV per atom on average in the coupling's effect on the formation energy.", "The hull is built from a list of measured and predicted phases of these elements, in the same method. Most of those were relaxed by a learned potential and then loosely by DFT, which in a few left the potential's cell as it was.", "Without spin–orbit coupling, which lowers free atoms of Tl, Pb, Bi and Po, the cohesive energy is too high.", "A label such as Cl1 counts that element's sites, in the structure's order.", "The formation energy is relative to bcc Na, hcp Tl, hcp Cd and Cl₂ molecules.", "Our list of phases has no other structure of this formula, so none was compared.", "Without spin–orbit coupling, the gap in r²SCAN+rVV10 of a halide of Tl or Pb is typically about 10% too narrow.", "With spin–orbit coupling a gap in r²SCAN+rVV10 is usually too narrow, so it needn't be nearer the real one than the gap without."], "caution": "Some of these results are doubtful; see the notes after them.", "structure": {"cell": {"a": 15.274, "b": 11.121, "c": 7.026, "beta": 106.89}, "sites": [["Na", "4e", 0, 0.1268, 0.25], ["Tl", "4e", 0, 0.5164, 0.25], ["Cd", "8f", 0.1668, 0.1603, 0.8205], ["Cl", "8f", 0.0818, 0.2891, 0.541], ["Cl", "8f", 0.1633, 0.3441, 0.0742], ["Cl", "8f", 0.119, 0.0249, 0.0612]], "relaxed_in": "r²SCAN+rVV10", "before_relaxation": {"source": "a calculated one from the Alexandria database", "space_group": "C2/c", "cell": {"a": 13.61, "b": 13.301, "c": 7.229, "beta": 97.68}, "sites": [["Na", "4e", 0, 0.2188, 0.25], ["Tl", "4e", 0, 0.5938, 0.25], ["Cd", "8f", 0.1939, 0.091, 0.7832], ["Cl", "8f", 0.1128, 0.2286, 0.5954], ["Cl", "8f", 0.1235, 0.3905, 0.1581], ["Cl", "8f", 0.1384, 0.0719, 0.1077]]}}, "values": {"formation_energy_eV_per_atom": -1.455, "energy_above_hull_meV_per_atom": 94, "cohesive_energy_eV_per_atom": 2.86, "band_gap_eV": 3.78, "gap_is_direct": false, "least_direct_gap_eV": 3.87, "density_g_per_cm3": 3.87, "volume_Å3_per_atom": 28.55, "magnetic_order": "none", "formation_energy_with_spin_orbit_eV_per_atom": -1.435, "band_gap_with_spin_orbit_eV": 3.57, "least_direct_gap_with_spin_orbit_eV": 3.67, "dimensions_of_bonding": 3, "is_polar": false, "nearest_neighbours_Å": {"Cd–Cl": 2.47, "Na–Cl": 2.74, "Tl–Cl": 3.08}, "neighbours": {"Na": "6 Cl (2 at 2.74, 2 at 2.78 and 2 at 2.94 Å)", "Tl": "8 Cl at 3.08 to 3.63 Å and 2 Tl at 3.53 Å", "Cd": "5 Cl at 2.47 to 2.72 Å", "Cl1": "1 Cd at 2.47 Å, 1 Na at 2.74 Å and 2 Tl at 3.08 and 3.26 Å", "Cl2": "2 Cd at 2.48 and 2.72 Å (88° apart) and 2 Tl at 3.24 and 3.63 Å", "Cl3": "2 Cd at 2.53 and 2.71 Å and 2 Na at 2.78 and 2.94 Å"}, "shortest_distances_of_other_pairs_Å": {"Cd–Cd": 3.62}, "lowest_mixture_of_other_formulas": [{"formula": "TlCdCl3", "space_group": "Pnma", "share_of_atoms": 0.5, "formation_energy_eV_per_atom": -1.38, "structure_is_from": "the Materials Project"}, {"formula": "CdCl2", "space_group": "R-3m", "share_of_atoms": 0.25, "formation_energy_eV_per_atom": -1.429, "structure_is_from": "the Materials Project"}, {"formula": "Na6CdCl8", "space_group": "Fm-3m", "share_of_atoms": 0.25, "formation_energy_eV_per_atom": -2.006, "structure_is_from": "the Materials Project"}], "energy_above_that_mixture_meV_per_atom": 94}, "notes_on_the_results": {"notes": ["The crystal's relaxation moved far from the starting structure.", "Through its 6 Cl, Na shares edges with 2 Na, 1 Tl and 4 Cd, and corners with 2 Tl and 2 Cd. Through its 8 Cl, Tl shares faces with 2 Tl, edges with 1 Na and 2 Cd, and corners with 2 Na and 8 Cd. Through its 5 Cl, Cd shares edges with 2 Na, 1 Tl and 1 Cd, and corners with 1 Na, 4 Tl and 2 Cd (Cd–Cl–Cd 146°).", "No moments survive from a start with parallel spins.", "The band gap is indirect, from the zone-boundary point k = (0.5, 0.5, −0.5) to a point near k = (0.61, 0.32, 0.04). The least direct gap lies at a point near k = (0.67, 0.36, 0.03). Here k is in the reciprocal axes of the conventional cell."], "on_the_method": {"known_error": "On compounds with a large volume per atom in our tests, it missed measured formation enthalpies by 0.06 eV per atom and volumes by 1.7% on average. Its competing phases and elements may have used any of our builds. Put on one zero, their energies agreed within 0.13 meV per atom in nine of ten, but about one magnetic run in fifty ended in another state."}}, "run_times": {"relaxation_and_ground_state": ["The learned potential PET-MAD, first guess at the structure, which DFT may not use (20 atoms): 18 s on 4 vCPUs (AMD EPYC).", "Our DFT code, r²SCAN+rVV10 single point (20 atoms, 16 k-points, spin-polarised): 13 s on 16 vCPUs (Intel Xeon).", "Our DFT code, r²SCAN+rVV10 single point (20 atoms, 12 k-points): 20 s on 4 vCPUs (Intel Xeon).", "Our DFT code, r²SCAN+rVV10 relaxation, 3 runs (20 atoms): from 10 s (24 k-points, 2 steps) to 61 s (16 k-points, 21 steps) on 16 vCPUs (Intel Xeon), summing to 88 s.", "Our DFT code, r²SCAN+rVV10 single point with band energies, 3 runs (20 atoms, 24 k-points): from 11 s (bands at 38 k-points) to 24 s (bands at 30 k-points) on 16 vCPUs (Intel Xeon), summing to 51 s.", "Our DFT code, r²SCAN+rVV10+SOC single point with band energies, 2 runs (20 atoms, 12 k-points): 31 s (bands at 12 k-points) and 31 s (with a search for the band edges over many further k-points) on 16 vCPUs (Intel Xeon).", "Together these used 60 vCPU-minutes."]}}